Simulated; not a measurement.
{"formula": "In2Te3", "space_group": "I4_1md", "property": "self-trapping of a carrier as a small polaron", "of": {"carrier": "electron"}, "method": {"name": "r²SCAN+rVV10 supercell at one k-point, searched from several distortions in PBEsol, with the carrier's self-interaction avoided by taking its energy from an orbital of the distorted, neutral cell and its forces from a run with a twentieth of it, and corrected for the cell's size", "program": "VASP 6.6.1, with our DFT code for the permittivities, and pydefect 0.10.1 for the correction", "known_error": "In 34 cases in oxides and halides, of which only three were free holes, it agreed with measurement on whether a carrier traps itself."}, "notes": ["A starting distortion around a single atom was calculated for In, and for no other element.", "The values leave out spin–orbit coupling.", "The remaining notes are on the crystal's structure and ground state.", "The gap in r²SCAN+rVV10 is typically 20 to 30% too narrow, by our tests.", "With spin–orbit coupling a gap in r²SCAN+rVV10 is usually too narrow, so it needn't be nearer the real one than the gap without."], "caution": "The crystal's structure or ground state is in some doubt; see the notes after the results.", "values": {"trapping_energy_eV": 0.0}, "structure": {"cell": {"a": 8.071, "c": 12.424}, "sites": [["In", "8b", 0, 0.2342, 0], ["Te", "4a", 0, 0, 0.6119], ["Te", "8b", 0, 0.2385, 0.2251]], "relaxed_in": "r²SCAN+rVV10", "starting_structure": "a calculated one from the Alexandria database"}, "ground_state": {"method": "r²SCAN+rVV10", "program": "our DFT code", "energy_above_hull_meV_per_atom": 39, "magnetic_order": "none"}, "notes_on_the_results": {"notes": ["The supercell has 50 atoms, and its images lie 12.4 Å apart. In that cell, at one mean-value k-point, away from Γ, VASP relaxed two starting distortions with PBEsol, and then with r²SCAN+rVV10 the lowest that stayed localised. In r²SCAN+rVV10, at that k-point, the undistorted cell's lowest empty orbital is 51% on In and 49% on Te, counting only what lies within spheres about the atoms, which would miss much of it if it is s-like. The electron's level is the energy of the lowest empty orbital of the distorted, neutral cell.", "A localised electron is only metastable, and costs 0.08 eV more than a free one at the conduction-band bottom. So the trapping energy is given as 0, though that cost is within this method's error. Its level lies 0.49 eV below that edge, and the distortion costs 0.57 eV.", "33% of its orbital is on one In, with 50% in all on four Te nearby. The In's 4 bonds to Te, of 2.75 to 2.86 Å, lengthen by between 0.16 and 0.21 Å. The In moves 0.22 Å relative to those neighbours.", "These energies already include pydefect's correction for the cell's small size, mostly for the ions' polarisation beyond it. It lowers the electron's energy by 0.07 eV and deepens its level by 0.14 eV, but those parts depend on the supercell, and only the totals belong to the crystal. The correction uses a high-frequency permittivity of 6.2 to 6.8 by axis, and a static permittivity of 8.1 to 9.8 by axis.", "The remaining notes are on the crystal's structure and ground state.", "The crystal lies 39 meV per atom above another structure of this formula, one from our own calculations in space group Cc."]}, "run_times": {"this_property": ["Our DFT code, r²SCAN single point, 2 runs (10 atoms): 11 s (3×3×3 k-mesh) and 19 s (5×5×5 k-mesh) on 4 vCPUs (AMD EPYC).", "Our DFT code, r²SCAN single point with band energies, 2 runs (10 atoms, 3×3×3 k-mesh): 14 s (bands at 8 k-points) and 30 s (bands at 37 k-points) on 4 vCPUs (AMD EPYC).", "Our DFT code, r²SCAN DFPT Γ-point phonons, permittivity and Born charges with their ground state (10 atoms, 75 k-points, further k-points of its own for the field's response): 72 s on 16 vCPUs (AMD EPYC).", "pydefect, finite-size charge corrections, 3 runs: 3 to 4 s each on 4 vCPUs (AMD EPYC), summing to 10 s."]}}